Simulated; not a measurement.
{"formula": "C13H18BF4NO2", "space_group": "P2_1", "property": "relaxed structure and formation energy", "method": {"name": "r²SCAN+rVV10", "program": "dft", "known_error": "On molecular and organic crystals with hydrogen in our tests, none with a Hubbard U, it put 14 formation energies 0.1 eV per atom below their measured enthalpies, and made volumes 5% too small, on average. Its competing phases and elements may have used any of our builds. Put on one zero, their energies agreed within 0.13 meV per atom in nine of ten, but about one magnetic run in fifty ended in another state."}, "notes": ["The hull is built from a list of measured and predicted phases of these elements, in the same method. Most of those were relaxed by a learned potential and then loosely by DFT, which in a few left the potential's cell as it was.", "The formation energy leaves out zero-point energy, which matters with so much hydrogen, and in our tests those of compounds rich in N–H bonds lay 0.06 to 0.19 eV per atom below their measured enthalpies.", "The cohesive energy is relative to free atoms, and not to free molecules.", "An organic compound can lie far above the hull and still keep, since its bonds change only over high barriers.", "The groups are judged by their atoms' distances, and leave out bonds to metals.", "A label such as C1 counts that element's sites, in the structure's order.", "The formation energy is relative to graphite, H₂ molecules, α-rhombohedral B, O₂ molecules, N₂ molecules and F₂ molecules.", "Our list of phases has no other structure of this formula, so none was compared.", "In a crystal of molecules, the gap in r²SCAN+rVV10 was typically 35 to 45% narrower than by G₀W₀ in our tests."], "structure": {"cell": {"a": 5.472, "b": 7.37, "c": 17.045, "beta": 90.89}, "sites": [["C", "2a", 0.0242, 0, 0.2865], ["C", "2a", 0.0001, 0.7884, 0.9445], ["C", "2a", 0.0097, 0.2841, 0.3479], ["C", "2a", -0.0013, 0.7352, 0.8663], ["C", "2a", 0.0697, 0.088, 0.3667], ["C", "2a", 0.1959, 0.743, 0.9937], ["C", "2a", 0.1933, 0.6369, 0.8355], ["C", "2a", 0.2049, 0.5959, 0.7491], ["C", "2a", 0.2322, 0.7714, 0.6969], ["C", "2a", 0.291, 0.945, 0.7393], ["C", "2a", 0.3882, 0.6413, 0.9643], ["C", "2a", 0.386, 0.5889, 0.8859], ["C", "2a", 0.417, 0.6091, 0.1881], ["H", "2a", 0.0026, 0.354, 0.7103], ["H", "2a", 0.0416, 1.0364, 0.599], ["H", "2a", 0.0588, 0.5351, 0.5903], ["H", "2a", 0.1511, 0.3663, 0.0328], ["H", "2a", 0.137, 0.8645, 0.5445], ["H", "2a", 0.155, 0.2725, 0.1713], ["H", "2a", 0.1491, 0.3431, 0.3105], ["H", "2a", 0.1602, 0.4058, 0.4473], ["H", "2a", 0.182, 0.0251, 0.2494], ["H", "2a", 0.1964, 0.7864, 0.0545], ["H", "2a", 0.2547, 0.0675, 0.3893], ["H", "2a", 0.2325, 0.5857, 0.1659], ["H", "2a", 0.3791, 0.7462, 0.6555], ["H", "2a", 0.3645, 0.511, 0.7391], ["H", "2a", 0.4206, 0.7216, 0.2295], ["H", "2a", 0.456, 0.1346, 0.8593], ["H", "2a", 0.461, 0.0128, 0.137], ["H", "2a", 0.4587, 0.1028, 0.9981], ["B", "2a", 0.4986, 0.1994, 0.5722], ["O", "2a", 0.1515, 0.0725, 0.7433], ["O", "2a", 0.4854, 0.4443, 0.2285], ["N", "2a", 0.0038, 0.9061, 0.5825], ["F", "2a", 0.2804, 0.2294, 0.5296], ["F", "2a", 0.2985, 0.7319, 0.476], ["F", "2a", 0.4921, 0.5154, 0.4056], ["F", "2a", 0.4931, 0.81, 0.3624]], "relaxed_in": "r²SCAN+rVV10", "before_relaxation": {"source": "a measured one from the Crystallography Open Database", "space_group": "P2_1", "cell": {"a": 5.515, "b": 7.642, "c": 17.256, "beta": 90.53}, "sites": [["C", "2a", 0.0063, 0, 0.28], ["C", "2a", 0.0068, 0.789, 0.9449], ["C", "2a", 0.0084, 0.2694, 0.3458], ["C", "2a", 0.012, 0.7408, 0.8678], ["C", "2a", 0.0605, 0.0775, 0.3601], ["C", "2a", 0.1966, 0.7398, 0.9945], ["C", "2a", 0.2033, 0.6443, 0.8376], ["C", "2a", 0.2169, 0.6021, 0.7522], ["C", "2a", 0.2337, 0.7678, 0.6984], ["C", "2a", 0.2836, 0.9399, 0.7375], ["C", "2a", 0.3848, 0.6414, 0.9656], ["C", "2a", 0.3887, 0.5932, 0.8879], ["C", "2a", 0.4301, 0.6079, 0.194], ["H", "2a", 0.0301, 0.374, 0.7176], ["H", "2a", 0.0336, 0.9909, 0.5948], ["H", "2a", 0.052, 0.5323, 0.5995], ["H", "2a", 0.1226, 0.3546, 0.035], ["H", "2a", 0.1231, 0.8326, 0.5511], ["H", "2a", 0.1238, 0.2733, 0.1677], ["H", "2a", 0.1324, 0.3195, 0.3101], ["H", "2a", 0.139, 0.3687, 0.4426], ["H", "2a", 0.1419, 0.0217, 0.2458], ["H", "2a", 0.1973, 0.7719, 0.0482], ["H", "2a", 0.228, 0.057, 0.3772], ["H", "2a", 0.2684, 0.5981, 0.1697], ["H", "2a", 0.36, 0.7506, 0.6606], ["H", "2a", 0.3649, 0.5279, 0.7431], ["H", "2a", 0.4273, 0.7008, 0.234], ["H", "2a", 0.4513, 0.1345, 0.8466], ["H", "2a", 0.4766, 0.0252, 0.1327], ["H", "2a", 0.4905, 0.1052, 0.9998], ["B", "2a", 0.4946, 0.1837, 0.5658], ["O", "2a", 0.1434, 0.0601, 0.739], ["O", "2a", 0.4948, 0.4439, 0.2301], ["N", "2a", 0.0035, 0.8772, 0.5821], ["F", "2a", 0.2677, 0.1987, 0.5332], ["F", "2a", 0.326, 0.7071, 0.4873], ["F", "2a", 0.4851, 0.5146, 0.4054], ["F", "2a", 0.4887, 0.8038, 0.3757]]}}, "values": {"formation_energy_eV_per_atom": -0.61, "energy_above_hull_meV_per_atom": 127, "cohesive_energy_eV_per_atom": 4.78, "band_gap_eV": 4.59, "gap_is_direct": false, "least_direct_gap_eV": 4.61, "density_g_per_cm3": 1.48, "volume_Å3_per_atom": 8.81, "magnetic_order": "none", "covalent_groups_of_non_metals_per_formula_unit": {"C13H18NO2": 1, "BF4": 1}, "dimensions_of_bonding": 0, "is_polar": true, "nearest_neighbours_Å": {"H–N": 1.02, "C–H": 1.08, "C–O": 1.21, "B–F": 1.38, "C–C": 1.39}, "neighbours": {"C1 and C5": "2 H at 1.09 to 1.10 Å (108 to 109° apart) and 2 C at 1.52 to 1.55 Å (C–C–C 101 to 106°)", "C2, C4, C6, C11 and C12": "1 H at 1.08 to 1.09 Å and 2 C at 1.39 to 1.40 Å (C–C–C 120 to 121°)", "C3": "1 H at 1.09 Å, 1 N at 1.49 Å and 2 C at 1.52 Å", "C7": "3 C (2 at 1.40 and 1 at 1.51 Å)", "C8 and C9": "1 H at 1.09 Å and 3 C at 1.50 to 1.58 Å", "C10": "2 O at 1.21 and 1.33 Å (124° apart) and 1 C at 1.50 Å", "C13": "3 H at 1.09 Å and 1 O at 1.44 Å", "H1, H3, H4, H6, H7, H9, H10, H11, H12, H13, H14, H15, H16, H17 and H18": "1 C at 1.08 to 1.10 Å", "H2": "1 N at 1.02 Å, facing 1 F at 2.28 Å (N–H···F 124°)", "H5": "1 N at 1.03 Å, facing 1 F at 1.77 Å (N–H···F 161°)", "H8": "1 N at 1.02 Å, facing 1 F at 2.02 Å (N–H···F 128°)", "B": "4 F (1 at 1.38 and 3 at 1.41 Å)", "O1": "1 C at 1.21 Å", "O2": "2 C at 1.33 and 1.44 Å (115° apart)", "N": "3 H (2 at 1.02 and 1 at 1.03 Å) and 1 C at 1.49 Å", "F1, F2, F3 and F4": "1 B at 1.38 to 1.41 Å"}, "lowest_mixture_of_other_formulas": [{"formula": "CH4", "space_group": "I-43m", "share_of_atoms": 0.321, "formation_energy_eV_per_atom": -0.258, "structure_is_from": "the Materials Project"}, {"formula": "C", "share_of_atoms": 0.269}, {"formula": "NH4BF4", "space_group": "Pnma", "share_of_atoms": 0.256, "formation_energy_eV_per_atom": -1.911, "structure_is_from": "the Materials Project"}, {"formula": "H2O", "space_group": "R-3", "share_of_atoms": 0.154, "formation_energy_eV_per_atom": -1.067, "structure_is_from": "the Materials Project"}], "energy_above_that_mixture_meV_per_atom": 127}, "measured": ["Measured at 150 K: a = 5.515 Å, b = 7.642 Å, c = 17.256 Å and β = 90.53° (Chem.Commun., 2013; COD 7109567). The relaxed volume is 5.5% smaller. In the measured cell, the relaxed fractional coordinates put the farthest atom 0.31 Å from its measured place. One B atom's 4 nearest F in the measured crystal lie at a mean of 1.37 Å, and in the relaxed one the same atoms lie at a mean of 1.40 Å. Either the calculation or the measurement may be at fault, since published coordinates are often much less sure than the cell."], "notes_on_the_results": {"notes": ["DFT reaches this structure both by itself and after a learned potential has taken the relaxation's first steps. No distortion of lower symmetry was looked for, except any that an order of spins or orbitals brings, so the crystal may be unstable against one.", "Its volume ends 5% smaller than in the measured structure from which it began. The calculation leaves out thermal and zero-point expansion.", "The strongest bonds, judged by their lengths, form separate C₁₃H₁₈O₂N and BF₄ groups, and the shortest contact between those is H–F at 1.77 Å. Between atoms other than H it is N–F at 2.76 Å.", "No moments survive from a start with parallel spins.", "The band gap is indirect, from the zone-boundary point k = (0.5, 0, −0.5) to Γ. The least direct gap lies at the zone-boundary point k = (0, 0, 0.5). Here k is in the reciprocal axes of the conventional cell."]}, "run_times": {"relaxation_and_ground_state": ["The learned potential PET-MAD, first guess at the structure, which DFT may not use (78 atoms): 84 s on 4 vCPUs (AMD EPYC).", "r²SCAN+rVV10 single point, 2 runs (78 atoms, 12 k-points, spin-polarised): 28 to 33 s each on 16 vCPUs (Intel Xeon).", "r²SCAN+rVV10 relaxation, 3 runs (78 atoms): from 51 s (75 k-points, 2 steps) to 70 s (12 k-points, 15 steps) on 16 vCPUs (Intel Xeon), summing to 2.9 min.", "r²SCAN+rVV10 single point with band energies, 2 runs (78 atoms, 12 k-points): 35 s (bands at 30 k-points) and 43 s (bands at 43 k-points) on 16 vCPUs (Intel Xeon).", "Together these used 89 vCPU-minutes."]}}